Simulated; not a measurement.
{"formula": "Cs3SrMg2H9", "space_group": "P-3m1", "property": "effective masses", "method": {"name": "r²SCAN without spin–orbit coupling or phonons, as the bare bands' conductivity masses, averaged over each edge's carriers at 300 K", "program": "The DFT code and BoltzTraP2 26.3.1", "known_error": "In our tests against HSE06 with spin–orbit coupling, r²SCAN's mean masses were 8% off for the electrons of 12 semiconductors and 13% off for the holes of nine, which were mostly too light."}, "notes": ["A carrier's mass is the harmonic mean over directions.", "The distance to the next band is the least at one k-point, among the states within 0.1 eV of the edge.", "Coordinates of k are in the reciprocal axes of the conventional cell.", "The remaining notes are on the crystal's structure and ground state.", "The gap in r²SCAN is typically 20 to 30% too narrow, by our tests."], "values": {"electron_mass_mₑ": 0.39, "electron_masses_by_direction_mₑ": {"in the ab plane": 0.38, "along c": 0.4}, "electron_density_of_states_mass_mₑ": 0.39, "effective_density_of_conduction_states_at_300_K_per_cm3": 6e+18, "conduction_bottom_at": "A", "distance_to_the_next_conduction_band_eV": 1.38, "hole_mass_mₑ": 1.8, "hole_masses_by_direction_mₑ": {"in the ab plane": 1.8, "along c": 1.9}, "hole_density_of_states_mass_mₑ": 7.2, "effective_density_of_valence_states_at_300_K_per_cm3": 4.8e+20, "valence_top_at": "near k = (0.36, 0, 0.29)", "distance_to_the_next_valence_band_eV": 0.0}, "structure": {"cell": {"a": 6.235, "c": 7.659}, "sites": [["Cs", "1a", 0, 0, 0], ["Cs", "2d", "1/3", "2/3", 0.3246], ["Sr", "1b", 0, 0, 0.5], ["Mg", "2d", "1/3", "2/3", 0.8388], ["H", "3e", 0.5, 0, 0], ["H", "6i", 0.1826, 0.8174, 0.6886]], "relaxed_in": "r²SCAN", "starting_structure": "a calculated one from the Alexandria database"}, "ground_state": {"method": "r²SCAN", "program": "dft", "energy_above_hull_meV_per_atom": 47, "magnetic_order": "none"}, "run_times": {"this_property": ["r²SCAN single point with band energies, 3 runs (15 atoms, 36 k-points): from 6 s (bands at 1 k-point) to 11 s (bands at 38 k-points) on 4 vCPUs (Intel Xeon), summing to 27 s.", "r²SCAN single point with band energies, 4 runs (15 atoms, 36 k-points): from 5 s (bands at 320 k-points) to 15 s (bands at 229 k-points) on 16 vCPUs, summing to 43 s.", "BoltzTraP2, band interpolation and Boltzmann transport (15 atoms, 4 bands, 507 irreducible k-points): 21 s on 4 vCPUs (AMD EPYC).", "Together these used 15 vCPU-minutes."]}}